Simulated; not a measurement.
{"formula": "RbDyGe2I8", "space_group": "P-1", "property": "point defect", "of": {"defect": "Dy vacancy"}, "method": {"name": "r²SCAN+rVV10 supercell at one k-point, searched from several starting structures in PBEsol, corrected for its size, and set against HSE06's band edges", "program": "VASP 6.6.1, with our DFT code for the band edges and the permittivity, and pydefect 0.10.1 for the correction"}, "notes": ["Charges from +1 to −3 were calculated, in a supercell of 48 atoms whose images lie 12.0 Å apart. There, at one mean-value k-point, away from Γ, VASP relaxed 15 defect structures with PBEsol, and then, with r²SCAN+rVV10, the best at each charge that the defect held. A relaxation stops, often at its first step in the second functional, once it is predicted to gain under 4 meV more in the first or 8 meV in the second, and that gain is counted. One that runs out of steps may have up to 50 meV left. The size correction (after Kumagai and Oba) uses a static permittivity taken as 11 to 65 by axis. In our DFT code's perturbation theory with r²SCAN a polar vibration is too near zero in frequency to fix the permittivity, and that vibration is taken as real and very soft.", "The remaining notes are on the crystal's structure and ground state.", "Dy is calculated as trivalent, with its 4f electrons held in the core, so their moment and levels are left out. Its PAW file is pslibrary's, regenerated with an added f projector that was set by agreement with VASP.", "The gap in r²SCAN+rVV10 is usually too narrow, but the 4f levels that are left out, above all Pr's and Tb's, can really lie inside a wide gap, and make the real one narrower still."], "caution": "Some of these results are doubtful; see the notes after them.", "values": {"stable_charges": null, "transition_levels": null, "formation_energy_with_fermi_level_at_valence_band_top_eV": null, "formation_energy_with_fermi_level_in_mid_gap_eV": null}, "structure": {"cell": {"a": 6.964, "b": 8.122, "c": 8.874, "alpha": 87.23, "beta": 101.97, "gamma": 82.06}, "sites": [["Rb", "1a", 0, 0, 0], ["Dy", "1b", 0, 0, 0.5], ["Ge", "2i", 0.4719, 0.3861, 0.2354], ["I", "2i", 0.1506, 0.2947, 0.3718], ["I", "2i", 0.2468, 0.7612, 0.3484], ["I", "2i", 0.2549, 0.4053, 0.9446], ["I", "2i", 0.3618, 0.9481, 0.7735]], "relaxed_in": "r²SCAN+rVV10", "starting_structure": "a calculated one from the Alexandria database"}, "ground_state": {"method": "r²SCAN+rVV10", "program": "our DFT code", "energy_above_hull_meV_per_atom": 84, "magnetic_order_without_4f_moments": "none"}, "notes_on_the_results": {"notes": ["The band edges are HSE06's, by our DFT code, 2.9 eV apart. Aligned by the mean electrostatic potential, HSE06's valence-band top lies 0.28 eV below r²SCAN+rVV10's, and its conduction-band bottom 0.22 eV above r²SCAN+rVV10's, whose gap is 2.39 eV with the supercell's settings. Spin–orbit coupling is left out, and may narrow that gap by up to a few tenths of an eV. The 4f electrons of Dy are held in the core, so any band edge, level or trapping that they would bring is left out. Unless it is said below, a deep level stays put while those edges move, so its depth changes by that edge's shift.", "The defect's levels aren't settled, since at a charge of −1 and −3 the whole cell rearranged. Started from the same rearrangement, the perfect supercell gains nothing that matters in PBEsol, so the rearrangement is the defect's own, and reaches too far for this cell.", "These further numbers aren't settled. States at a charge of −1 and −3 aren't counted, since the whole cell rearranged. If they are counted, then by r²SCAN+rVV10's own states, at −1 and −3, (−1/−3) lies 0.83 eV above the valence-band top. The formation energy in mid-gap is then −0.95 eV, under the conditions of growth that favour the defect most.", "The remaining notes are on the crystal's structure and ground state.", "The crystal's relaxation moved far from the starting structure."], "on_the_method": {"known_error": "This sort of defect wasn't checked systematically, but donors' levels deeper than 0.1 eV were 0.4 eV from measured ones on average, and anion vacancies' 0.6 eV; formation energies were 0.5 eV off for Schottky and Frenkel pairs, nearly all in halides, and a like calculation of neutral oxygen vacancies was 0.8 eV off."}}, "run_times": {"this_property": ["Our DFT code, r²SCAN single point (12 atoms, 24 k-points): 25 s on 4 vCPUs (Intel Xeon).", "Our DFT code, r²SCAN single point (12 atoms, 90 k-points): 20 s on 16 vCPUs (Intel Xeon).", "Our DFT code, r²SCAN single point with band energies, 2 runs (12 atoms, 24 k-points): 17 s (bands at 59 k-points) and 21 s (bands at 93 k-points) on 16 vCPUs (Intel Xeon).", "Our DFT code, r²SCAN single point with band energies (12 atoms, 45 k-points, bands at 4 k-points): 35 s on 4 vCPUs (Intel Xeon).", "Our DFT code, HSE06 single point with band energies (12 atoms, 24 k-points, bands at 3 k-points): 2.5 min on 32 vCPUs (Intel Xeon).", "Our DFT code, r²SCAN DFPT Γ-point phonons, permittivity and Born charges with their ground state (12 atoms, 36 k-points, 288-point k-mesh for the field's response in a reduced basis): 12 min on 16 vCPUs (AMD EPYC).", "pydefect, finite-size charge corrections, 19 runs: 2 to 5 s each on 4 vCPUs, summing to 48 s.", "Its runs, timed or not, include those on the perfect crystal, and any on an element, but not those behind its hull of competing phases."]}}